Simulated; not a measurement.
{"title": "On fluorinated monoclinic HfO₂(-111), with 18.3 F per nm², one Hf atom takes 2 OH in exchange for the surface's halide", "sort": "ligand exchange", "process": "A model of a step in thermal atomic layer etching. Materials and reagents are varied systematically, so this pair needn't be a known or workable etch.", "surface": "fluorinated monoclinic HfO₂(-111), with 18.3 F per nm². The reacting atom is one of the top Hf atoms, chosen for its bonds to F. As prepared it has 5 F and 3 O as neighbours, of which 1 F is terminal. But the starting surface here is a rebuilt form that a search found, 1.19 eV below the prepared one in r²SCAN+rVV10, in which the Hf atom has already come out onto the surface, 6.3 Å from its site, and has 6 F as neighbours. An O and an F have also traded sites 8 Å from that atom, which gives 0.2 eV of that gain.", "notation": "Each energy is that of its equation's right side less the left, so it's negative where energy is released. What isn't in square brackets is a gas.", "series": [{"series": "On fluorides and fluorinated surfaces, a metal atom takes 2 OH in exchange for the surface's halide", "what_changes": "the surface", "here": "fluorinated monoclinic HfO₂(-111), with 18.3 F per nm²"}, {"series": "On fluorinated monoclinic HfO₂(-111), with 18.3 F per nm², one Hf atom takes 2 of an anionic ligand in exchange for the surface's halide", "what_changes": "the ligand", "here": "OH"}, {"series": "On fluorinated monoclinic HfO₂(-111), with 18.3 F per nm², one Hf atom takes one OH after another", "what_changes": "their number", "here": 2}], "method": {"slab": "The slab was cut from the bulk crystal, with 3 trilayers, of which the lowest is held. Some of the top layer's O were each exchanged for two F, at places that were sought with the learned potential PET-MAD and ranked in r²SCAN+rVV10. That layer is an oxyfluoride, with about a quarter of the F below the surface. Its back has the same ending, which is held too. For this record DFT relaxed all but the 48 held atoms of the slab's 132 (Hf₃₆O₄₈F₄₈), in a periodic cell of 11.87 by 12.09 Å at 114° (1.31 nm²) that is 30 Å high.", "dft": "Plane-wave PAW DFT in our DFT code, with a cutoff of 570 eV (around which the plane waves fade out), the Γ point alone, Gaussian smearing of 0.02 eV and a dipole correction. Each gas is one molecule in a box, at the same cutoff. Structures were converged on r²SCAN+rVV10's own forces, to 0.03 eV/Å unless a doubt says otherwise, by our optimiser, in which a learned potential only chooses the next point. Each energy is then a single point with a search for lower electronic states, magnetic ones included. The values in HSE06-D3(BJ), rev-vdW-DF2, RPBE and ωB97M-V are such single points on r²SCAN+rVV10's structures, and not those methods' own minima or saddles. RPBE has no dispersion term, so can put a state that dispersion binds, as it does a large adsorbed molecule, far too high.", "search": "Each changed surface was searched with the potential PET-MAD-S 1.6, learned from r²SCAN without spin, with D3(BJ) added, in 432 to 816 relaxations from random starts, short hot dynamics, ligands placed anew and hops of anions. Only forms in which every ligand is whole and bonded to the reacting atom, and no other metal atom has moved by over 1.6 Å, were counted. Those counts include a deeper search, from new starts and with more moves of anions, for the starting surface, the surface with 1 OH on its Hf atom and 1 F fewer, the surface with 2 OH on its Hf atom and 2 F fewer and the surface without its Hf atom and 4 F. The prepared surface stays the start unless DFT puts another form over 0.1 eV lower. A further search began from a form of the state before that DFT had relaxed. More starts were then made from these states' forms and their relatives' (with other ligands, or more or fewer, on this slab or a like one), and most were first relaxed and ranked with a second learned potential. Such a start led DFT to the given form of [the starting surface], [the surface with 1 OH on its Hf atom and 1 F fewer], [the surface with 2 OH on its Hf atom and 2 F fewer] and [the surface without its Hf atom and 4 F]. This record's counts and times leave out that ranking, and the starts that weren't kept. Molecules' shapes and spins were searched with the learned potential OrbMol-v2. DFT relaxed the lowest one or few of each, and its own lowest is given. A lower form may exist."}, "known_errors": ["This sort missed our check against the temperatures at which chlorosilanes and TiCl₄ begin to etch fluoride powders, which tests only an order. Over 17 cases, the energy of an atom's whole removal from one flat face in r²SCAN+rVV10 put 28 of 38 like pairs (74%) in the measured order, where the mark was 75% and chance gives 50%. Those cases rest on seven slabs, and no other ligand or sort of surface was tested.", "A search with twice the effort and another seed led DFT to a form of one of the changed surfaces over 0.1 eV lower in 11 of 46 repeated cases (by up to 1.33 eV). Those repeats were made without any deeper search. On halides, slabs with 1.5 to 2.1 times the atoms changed 12 cases' energies by 0.076 eV on average (2.1% of their mean size), and by at most 0.22. VASP, on the same structures and where it found the same total moments, changed 26 cases' energies by 0.035 eV on average (1.3% of their mean size), and by at most 0.18. A finer k-mesh changed 24 cases' energies by 0.007 eV on average (0.2% of their mean size), and by at most 0.08.", "With two or more ligands on the atom, one search alone can miss a far lower form. ", "Molecules and crystals passed our check of the changes between like cases, against measured or tabulated enthalpies, which include the vibrations that these energies lack. r²SCAN+rVV10's mean errors, with their shares of the enthalpies' mean size, were 0.17 eV (5%) for 19 sublimations of halides, 0.10 eV (9%) for 13 gaseous dimers and adducts, 0.31 eV (33%) for 9 gas reactions that each exchange two to four F for Cl (half of it from InF₃ alone) and 0.33 eV (35%) for 4 reactions that form gaseous acetylacetonates. In the first two groups its values mostly lie above the enthalpies. On r²SCAN+rVV10's structures the four shares were 4, 8, 50 and 52% in HSE06-D3(BJ); 11, 10, 39 and 46% in rev-vdW-DF2; 43, 42, 41 and 53% in RPBE; 4, 5, 35 and 24% in ωB97M-V.", "Energies are electronic ones, extrapolated to no smearing, with no zero-point, thermal or entropy terms and no spin–orbit coupling. They hold for this slab and coverage, and the slab's size wasn't varied for this case.", "These are differences between minima. No barrier was calculated, nor any decomposition of the ligands, and each gas is the one written molecule, though some would condense or form larger ones."], "doubts": ["Some of these results are doubtful; see the notes after them."], "values": [{"quantity": "energy to take up the last ligand from its acid", "definition": "[the surface with 1 OH on its Hf atom and 1 F fewer] + H₂O → [the surface with 2 OH on its Hf atom and 2 F fewer] + HF", "eV": {"r²SCAN+rVV10": 0.15, "HSE06-D3(BJ)": 0.32, "rev-vdW-DF2": 0.5, "ωB97M-V": 0.25}}, {"quantity": "energy for the atom to leave with its ligands", "definition": "[the surface with 2 OH on its Hf atom and 2 F fewer] → [the surface without its Hf atom and 4 F] + HfF₂(OH)₂", "eV": {"r²SCAN+rVV10": 3.52, "HSE06-D3(BJ)": 2.96, "rev-vdW-DF2": 2.34, "ωB97M-V": 3.52}}, {"quantity": "energy for the atom to leave as its plain halide", "definition": "[the starting surface] → [the surface without its Hf atom and 4 F] + HfF₄", "eV": {"r²SCAN+rVV10": 2.78, "HSE06-D3(BJ)": 2.59, "rev-vdW-DF2": 2.19, "RPBE": 1.03, "ωB97M-V": 2.87}, "agreement": "The 4 methods with dispersion agree on the sign, and span 0.68 eV, or 24% of r²SCAN+rVV10's value. RPBE, without dispersion, has the same sign as r²SCAN+rVV10."}, {"quantity": "energy of the whole removal from this site", "definition": "[the starting surface] + 2 H₂O → [the surface without its Hf atom and 4 F] + HfF₂(OH)₂ + 2 HF", "eV": {"r²SCAN+rVV10": 3.81, "HSE06-D3(BJ)": 3.54, "rev-vdW-DF2": 3.19, "RPBE": 2.14, "ωB97M-V": 3.81}, "agreement": "The 4 methods with dispersion agree on the sign, and span 0.62 eV, or 16% of r²SCAN+rVV10's value. RPBE, without dispersion, has the same sign as r²SCAN+rVV10."}], "notes": ["With 1 OH, 1 of the surface's own O has changed site. That state's energy includes this, on which the methods can differ much.", "With 1 OH, the Hf atom has moved 6.5 Å from its place in the rebuilt surface.", "With 2 OH, 1 of the surface's own O has changed site. That state's energy includes this, on which the methods can differ much.", "With 2 OH, the Hf atom has sunk back towards the slab, which undoes part of the rebuilding."], "states": {"about": "All of these are r²SCAN+rVV10's, unless a key names another method. An atom's number is its place in the cell, and a bonded neighbour is any atom within about 1.3 times the sum of the covalent radii. A slab's gap and edges are those of the whole thin slab at its k-points, surface states and underside included, so they aren't the material's own. Where a molecule has no bound empty level, its LUMO is a state of its box. The dipole is the whole cell's, and is positive where its positive end is on top. Numbers differ from state to state. Positions are those of the reacting atom, its ligands and their bonded neighbours, or of the atoms around a vacancy, with the vacuum along +z.", "each": [{"state": "the starting surface", "formula": "Hf₃₆O₄₈F₄₈", "other_starts_relaxed_by_dft_lie_higher_by_eV": [0.22, 0.35, 0.62, 0.67, 0.68, 0.76, 0.77, 0.9, 1.19], "bonded_neighbours_Å": {"Hf112": "F127 1.88, F131 1.89, F95 1.89, F125 2.19, F130 2.20, F128 2.22"}, "bonds_that_tie_it_to_the_surface_Å": {"Hf112": [2.19, 2.2, 2.22]}, "bader_charges_e": {"Hf112": 2.85}, "gap_eV": {"r²SCAN+rVV10": 5.09, "HSE06-D3(BJ)": 6.27}, "band_edges_from_the_vacuum_eV": {"r²SCAN+rVV10": {"highest_filled": -9.91, "lowest_empty": -4.83}, "HSE06-D3(BJ)": {"highest_filled": -10.78, "lowest_empty": -4.51}}, "dipole_e_Å": -0.24, "positions_Å": "F95 0.26 -3.77 18.75; Hf112 -0.50 -2.18 18.07; F125 -1.22 -0.74 16.59; F127 -1.98 -1.86 19.19; F128 0.85 -2.43 16.33; F130 -1.84 -3.41 16.84; F131 0.70 -0.86 18.68"}, {"state": "the surface with 1 OH on its Hf atom and 1 F fewer", "formula": "Hf₃₆HO₄₉F₄₇", "other_starts_relaxed_by_dft_lie_higher_by_eV": [0.34, 0.42, 0.43, 0.43, 0.58, 0.98, 1.05, 1.05, 1.05], "bonded_neighbours_Å": {"Hf111": "F123 1.88, F126 2.00, F131 2.01, F121 2.09, O132 2.03, O108 2.30"}, "bonds_that_tie_it_to_the_surface_Å": {"Hf111": [2.0, 2.01, 2.09, 2.3]}, "ligands'_bonds_to_metal_atoms_Å": ["OH: O132–Hf102 2.22, O132–Hf111 2.03"], "rise_from_its_starting_place_Å": -0.82, "bader_charges_e": {"Hf111": 2.83, "O132": -1.29, "sum over the ligands": -0.65}, "gap_eV": {"r²SCAN+rVV10": 5.01, "HSE06-D3(BJ)": 6.2}, "dipole_e_Å": 0.55}, {"state": "the surface with 2 OH on its Hf atom and 2 F fewer", "formula": "Hf₃₆H₂O₅₀F₄₆", "other_starts_relaxed_by_dft_lie_higher_by_eV": [0.38, 0.38, 0.39, 0.39, 0.45, 0.85, 0.85, 0.91, 0.91], "bonded_neighbours_Å": {"Hf111": "F129 1.91, F120 2.16, F101 2.16, F117 2.41, O108 2.02, O131 2.14, O89 2.21, O133 2.31"}, "bonds_that_tie_it_to_the_surface_Å": {"Hf111": [2.02, 2.16, 2.16, 2.21, 2.41]}, "ligands'_bonds_to_metal_atoms_Å": ["OH: O131–Hf98 2.08, O131–Hf111 2.14", "OH: O133–Hf97 2.25, O133–Hf104 2.11, O133–Hf111 2.31"], "rise_from_its_starting_place_Å": -2.79, "bader_charges_e": {"Hf111": 2.81, "O131": -1.28, "O133": -1.31, "sum over the ligands": -1.29}, "gap_eV": {"r²SCAN+rVV10": 5.07, "HSE06-D3(BJ)": 6.26}, "band_edges_from_the_vacuum_eV": {"r²SCAN+rVV10": {"highest_filled": -9.55, "lowest_empty": -4.48}, "HSE06-D3(BJ)": {"highest_filled": -10.45, "lowest_empty": -4.18}}, "dipole_e_Å": -0.02, "positions_Å": "O89 -2.94 3.76 13.63; Hf97 -4.20 5.38 14.12; Hf98 1.49 1.66 14.19; F101 -0.16 4.90 14.33; Hf104 -1.22 7.04 14.53; O108 -2.23 1.64 14.88; Hf111 -1.49 3.48 15.28; F117 -0.30 2.64 13.36; F120 -3.52 3.41 16.01; F129 -1.23 3.93 17.11; O131 0.33 2.44 15.72; H132 0.65 2.64 16.61; O133 -2.42 5.59 15.49; H134 -2.60 5.66 16.44"}, {"state": "H₂O", "formula": "H₂O", "bonded_neighbours_Å": {"H1": "O2 0.96"}, "bader_charges_e": {"H1": 0.57, "O2": -1.14}}, {"state": "HF", "formula": "HF", "bonded_neighbours_Å": {"H1": "F2 0.92"}, "bader_charges_e": {"H1": 0.72, "F2": -0.72}}, {"state": "the surface without its Hf atom and 4 F", "formula": "Hf₃₅O₄₈F₄₄", "other_starts_relaxed_by_dft_lie_higher_by_eV": [0.29, 0.32, 0.35, 0.35, 0.69, 0.93, 1.0, 1.0, 1.02, 1.18], "bonded_neighbours_Å": {"F124": "Hf105 1.89", "F126": "Hf111 1.89", "F121": "Hf103 1.89", "Hf105": "F124 1.89, F100 2.22, O93 2.11, O110 2.14, O88 2.18, O86 2.21, O80 2.23", "F123": "Hf106 1.90", "Hf112": "F127 1.87, F116 2.10, F99 2.22, F113 2.43, O85 2.05, O110 2.12, O88 2.14", "Hf106": "F123 1.90, F119 2.18, O89 2.10, O108 2.12, O85 2.14, O91 2.23, O79 2.27"}, "gap_eV": {"r²SCAN+rVV10": 5.04, "HSE06-D3(BJ)": 6.23}, "dipole_e_Å": -0.01, "positions_Å": "Hf105 -3.50 9.35 14.50; Hf106 2.61 13.06 14.53; Hf112 -0.61 10.79 15.18; F121 -6.46 10.78 16.63; F123 2.82 12.85 16.41; F124 -3.72 9.42 16.38; F126 -7.11 7.24 16.94"}, {"state": "HfF₂(OH)₂", "formula": "HfH₂O₂F₂", "bonded_neighbours_Å": {"Hf1": "O4 1.90, O6 1.90, F2 1.90, F3 1.90"}, "bader_charges_e": {"Hf1": 2.74, "F2": -0.71, "F3": -0.71, "O4": -1.28, "O6": -1.28}, "homo_lumo_gap_eV": {"r²SCAN+rVV10": 7.59, "HSE06-D3(BJ)": 8.3}, "positions_Å": "Hf1 8.79 7.45 7.99; F2 9.72 7.88 9.59; F3 9.82 6.17 7.01; O4 8.61 9.02 6.94; H5 8.33 9.77 6.43; O6 7.12 6.67 8.44; H7 6.19 6.50 8.53"}, {"state": "HfF₄", "formula": "HfF₄", "bonded_neighbours_Å": {"Hf1": "F5 1.89, F2 1.89, F4 1.89, F3 1.89"}, "bader_charges_e": {"Hf1": 2.78, "F5": -0.69}}]}, "notes_on_the_results": {"doubts": ["In the surface with 2 OH on its Hf atom and 2 F fewer, 3 atoms that lay over 6 Å from the site have moved by over 0.9 Å, so its energy includes a wider rearrangement, and may depend on the cell."]}, "run_times": ["r²SCAN+rVV10 relaxation in our DFT code, with the learned potential PET-MAD choosing the steps, 46 runs (127 to 134 atoms): 49 to 262 s each on 16 vCPUs (AMD EPYC, AMD EPYC 9755, Intel Xeon, Intel Xeon Platinum 8488C).", "r²SCAN+rVV10 single point in our DFT code, with a search for lower electronic states, 46 runs (127 to 134 atoms): 107 to 436 s each on 16 vCPUs (AMD EPYC, AMD EPYC 9755, Intel Xeon, Intel Xeon 6975P-C).", "search for low forms with the learned potential PET-MAD and D3(BJ), 12 runs (127 to 134 atoms): 921 to 7,821 s each on 16 vCPUs (AMD EPYC, Intel Xeon).", "search for low forms with the learned potential PET-MAD and D3(BJ), 2 runs (132 atoms): 2,645 to 3,143 s each on 32 vCPUs (AMD EPYC).", "rev-vdW-DF2 single point in our DFT code, with a search for lower electronic states, 5 runs (127 to 134 atoms): 71 to 182 s each on 16 vCPUs (AMD EPYC, AMD EPYC 9755).", "RPBE single point in our DFT code, with a search for lower electronic states, 5 runs (127 to 134 atoms): 51 to 153 s each on 16 vCPUs (AMD EPYC, AMD EPYC 9755).", "HSE06-D3(BJ) single point in our DFT code, with a search for lower electronic states, 5 runs (127 to 134 atoms): 23 to 25 s each on one H100.", "ωB97M-V single point in our DFT code, with a search for lower electronic states, 5 runs (127 to 134 atoms): 56 to 66 s each on one H100.", "search for a molecule's low forms with the learned potential OrbMol-v2, 4 runs (2 to 7 atoms): 8 to 25 s each on 8 vCPUs (AMD EPYC, Intel Xeon).", "r²SCAN+rVV10 relaxation of a molecule in our DFT code, with the learned potential OrbMol-v2 choosing the steps, 4 runs (2 to 7 atoms): 12 to 53 s each on 16 vCPUs (AMD EPYC).", "r²SCAN+rVV10 single point of a molecule in our DFT code, with a search for lower electronic states, 4 runs (2 to 7 atoms): 32 to 267 s each on 8 vCPUs (AMD EPYC, Intel Xeon).", "rev-vdW-DF2 single point of a molecule in our DFT code, with a search for lower electronic states, 4 runs (2 to 7 atoms): 18 to 49 s each on 8 vCPUs (AMD EPYC).", "RPBE single point of a molecule in our DFT code, with a search for lower electronic states, 4 runs (2 to 7 atoms): 9 to 34 s each on 8 vCPUs (AMD EPYC).", "HSE06-D3(BJ) single point of a molecule in our DFT code, with a search for lower electronic states, 2 runs (2 to 3 atoms): 19 to 20 s each on 8 vCPUs (AMD EPYC).", "ωB97M-V single point of a molecule in our DFT code, with a search for lower electronic states, 2 runs (2 to 3 atoms): 66 s each on 8 vCPUs (AMD EPYC).", "HSE06-D3(BJ) single point of a molecule in our DFT code, with a search for lower electronic states (7 atoms): 118 s on 16 vCPUs (Intel Xeon).", "ωB97M-V single point of a molecule in our DFT code, with a search for lower electronic states (7 atoms): 244 s on 16 vCPUs (Intel Xeon).", "HSE06-D3(BJ) single point of a molecule in our DFT code, with a search for lower electronic states (5 atoms): 11 s on one H200.", "ωB97M-V single point of a molecule in our DFT code, with a search for lower electronic states (5 atoms): 17 s on one H100."]}